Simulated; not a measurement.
{"formula": "C4H6BF4LiO2", "space_group": "P2_12_12_1", "property": "band gap under pressure", "method": {"name": "r²SCAN+rVV10, from cells of slightly less and more volume with the shape and atoms relaxed, at 0 K", "program": "dft", "known_error": "In our tests of r²SCAN on nine mostly stiff crystals without moments, the gap's dE/d ln V was on average 1.0 eV from the measured one and its dE/dP 7 meV per GPa, though a soft crystal's error per GPa can be many times that."}, "notes": ["Its molecules, chains or layers are only weakly bound to one another, so the modulus, and any slope per GPa, is rough.", "The remaining notes are on the crystal's structure and ground state.", "The gap in r²SCAN+rVV10 is typically 20 to 30% too narrow, by our tests."], "caution": "Some of these results are doubtful; see the notes after them.", "values": {"gap_slope_with_pressure_meV_per_GPa": 31.4, "gap_slope_with_log_volume_eV": -0.35, "least_direct_gap_slope_with_log_volume_eV": -0.39, "hydrostatic_bulk_modulus_GPa": 11.0}, "structure": {"cell": {"a": 4.941, "b": 9.708, "c": 14.284}, "sites": [["Li", "4a", 0.0743, 0.0991, 0.0636], ["H", "4a", 0.1, 0.4896, 0.0781], ["H", "4a", 0.1111, 0.3255, 0.275], ["H", "4a", 0.1755, 0.9063, 0.8953], ["H", "4a", 0.1793, 0.6634, 0.8745], ["H", "4a", 0.236, 0.5516, 0.1861], ["H", "4a", 0.2348, 0.0844, 0.2758], ["B", "4a", 0.0778, 0.251, 0.8704], ["C", "4a", 0.0992, 0.8078, 0.0978], ["C", "4a", 0.104, 0.5756, 0.127], ["C", "4a", 0.1483, 0.2824, 0.3444], ["C", "4a", 0.1763, 0.1258, 0.3437], ["O", "4a", 0.1891, 0.9174, 0.0699], ["O", "4a", 0.2282, 0.6912, 0.0779], ["F", "4a", 0.1338, 0.1527, 0.9405], ["F", "4a", 0.1526, 0.2025, 0.7841], ["F", "4a", 0.202, 0.7796, 0.6276], ["F", "4a", 0.2789, 0.6271, 0.3926]], "relaxed_in": "r²SCAN+rVV10", "starting_structure": "a measured one from the Crystallography Open Database"}, "ground_state": {"method": "r²SCAN+rVV10", "program": "dft", "energy_above_hull_meV_per_atom": 111, "band_gap_eV": 6.11, "magnetic_order": "none"}, "notes_on_the_results": {"notes": ["With 2% less and more volume (steps of 0.02 in ln V), and the shape and atoms relaxed, the pressure changes by +0.24 and −0.20 GPa, which is a bulk modulus of 11.0 GPa. Each 1% of volume changes a by 0.28%, b by 0.46% and c by 0.26%.", "The r²SCAN+rVV10 gap changes by +7 meV when squeezed and by −7 meV when stretched, so dE/d ln V is −0.35 eV and dE/dP is 31.4 meV per GPa.", "The least direct gap changes by +8 meV when squeezed and by −8 meV when stretched, so its dE/d ln V is −0.39 eV and its dE/dP is 35.7 meV per GPa.", "A slope of under 1 eV in the volume is within the method's error, so even its sign is unsure.", "The remaining notes are on the crystal's structure and ground state.", "Its volume ends 7% smaller than in the measured structure from which it began. The calculation leaves out thermal and zero-point expansion."]}, "run_times": {"this_property": ["r²SCAN+rVV10 relaxation in a fixed cell, 6 runs (72 atoms, 60 k-points): from 63 s (1 step) to 3.6 min (9 steps) on 16 vCPUs, summing to 14 min.", "r²SCAN+rVV10 single point with band energies, 3 runs (72 atoms, 16 k-points, bands at 50 k-points): 52 to 57 s each on 16 vCPUs (Intel Xeon), summing to 2.7 min.", "Together these used 4.6 vCPU-hours."]}}